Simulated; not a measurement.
{"series": "Loss of NEt2 from MCp(NEt2)3 as a radical, in the gas", "what_changes": "the central atom, M", "about": "These values are gathered from the members' own records, and the series may have further members that aren't given here. A pair of members is compared in the methods that have both. The methods disagree on it if two put it in opposite orders, each by more than any stated margin, and it's otherwise too close to tell if one is within that margin. Signs are counted likewise. A percentage is null where the mean size is within the margin. Agreement between methods doesn't show that they're right.", "quantities": [{"quantity": "the reaction's enthalpy at 298 K, in kJ/mol", "methods_and_checks": ["Single points, in Gaussian bases, on PBE0-D3(BJ) structures, with shared vibrational and spin–orbit terms. CCSD(T) is in a triple-zeta basis, with MP2's correction to quadruple zeta. A member may never have been made. The check that follows covers only the members that are marked as within it. On 30 measured transition metals' bond enthalpies (nearly all to F, Cl or methyl, and none of them to Zr or Hf), ωB97M-V is off by a mean of 18 kJ/mol (4.8%), and passes the marks that were set beforehand."], "members": [{"member": "TiCp(NEt2)3", "ωB97M-V": 246.7, "PBE0-D3(BJ)": 243.1, "r²SCAN-D4": 256.3, "ωB97M(2)": 280.8}, {"member": "ZrCp(NEt2)3", "ωB97M-V": 339.4, "PBE0-D3(BJ)": 321.6, "r²SCAN-D4": 312.4, "ωB97M(2)": 346.0}, {"member": "HfCp(NEt2)3", "ωB97M-V": 372.7, "PBE0-D3(BJ)": 351.3, "r²SCAN-D4": 341.3, "ωB97M(2)": 379.1}], "agreement": {"margin": 4.0, "all methods": {"on_each_member's_sign": {"agree": 3, "disagree": 0}, "on_each_pair's_order": {"agree": 3, "disagree": 0}}, "PBE0-D3(BJ) against ωB97M-V": {"on_each_member's_sign": {"agree": 3, "disagree": 0}, "on_each_pair's_order": {"agree": 3, "disagree": 0}, "mean_difference": -14.3, "mean_absolute_difference_as_percent_of_the_mean_size": 4.5, "mean_absolute_difference_in_changes_between_members_as_percent_of_their_mean_size": 14.1}, "r²SCAN-D4 against ωB97M-V": {"on_each_member's_sign": {"agree": 3, "disagree": 0}, "on_each_pair's_order": {"agree": 3, "disagree": 0}, "mean_difference": -16.3, "mean_absolute_difference_as_percent_of_the_mean_size": 7.1, "mean_absolute_difference_in_changes_between_members_as_percent_of_their_mean_size": 32.5}, "ωB97M(2) against ωB97M-V": {"on_each_member's_sign": {"agree": 3, "disagree": 0}, "on_each_pair's_order": {"agree": 3, "disagree": 0}, "mean_difference": 15.7, "mean_absolute_difference_as_percent_of_the_mean_size": 4.9, "mean_absolute_difference_in_changes_between_members_as_percent_of_their_mean_size": 22.0}}}, {"quantity": "the length of the bond that breaks, in Å", "methods_and_checks": ["Relaxed in PBE0-D3(BJ), in the DFT code. On 33 measured gas-phase bond lengths, PBE0-D3(BJ) is off by a mean of 0.009 Å (0.5%), and passes the marks that were set beforehand."], "members": [{"member": "TiCp(NEt2)3", "PBE0-D3(BJ)": 1.935}, {"member": "ZrCp(NEt2)3", "PBE0-D3(BJ)": 2.086}, {"member": "HfCp(NEt2)3", "PBE0-D3(BJ)": 2.058}]}]}